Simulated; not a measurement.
{"material": "amorphous Sc₀.₆La₀.₄O₁.₅ on 4H-SiC", "family": "amorphous insulators on GaN and silicon carbide", "design": {"channel": "4H-SiC", "host": "Sc", "guest": "La", "share": 0.4, "nitrogen": 0}, "what": "band alignment of amorphous Sc₀.₆La₀.₄O₁.₅ on 4H-SiC(0001)", "method": "The line-up is the mean of 10 stacks in r²SCAN, and the insulator's edges are the median of 6 vibrating cells in dielectric-dependent PBE0. All were quenched with the learned potential PET-MAD. The channel's edges are HSE06's, with spin–orbit coupling. The code is our DFT code, but for the channel's lattice and spin–orbit shift and the permittivity, which are VASP's. The interfaces are abrupt, with no interlayer. A stack has a gap if r²SCAN gives it over 0.3 eV at its one k-point. The others are averaged in, and the barriers are unsound if they are the majority. The optical permittivity is from r²SCAN in VASP.", "check_against_measurements": {"summary": "Barriers for holes were compared with 18 photoemission values from three groups, mostly of simple oxides on GaN. A change of insulator within one group's values was 0.63 eV off, against 1.03 eV for predicting no change, but among the metal oxides alone it was hardly better than predicting no change. Barriers for electrons failed the same check (1.6 eV off, no better than no change), and oxynitrides, the interface's own dipole and the other properties are unchecked.", "properties": {"barrier for holes": {"bar": "missed, with an error in a change of 0.63 eV, where 0.5 was allowed and predicting no change gives 1.03", "least_change_taken_as_resolved": "0.65 eV"}}, "failed": {"barrier for electrons": "an error in a change of 1.63 eV, against a bar of 0.50 and 1.60 for predicting no change"}}, "known_limit": "Against 12 measured cases on GaN and SiC, ten of this method's conduction edges were within about 0.8 eV, as often high as low. MgO's was about 3 eV too low, and that of an oxide of Al and Ti 1.5 eV too high. So a change in the barrier for electrons between insulators was no better than predicting none.", "caveats": ["By our own rule, a cell is partly crystallised if its cations' strongest Bragg peak is over half a perfect crystal's. Glassy ones have 0.15 to 0.4 of it, and some lie between.", "The hybrid's gaps of these glasses can miss those of real films by about 2 eV either way. Silica's is 9.9 eV against a measured 8.9 (Afanas'ev and Stesmans, 2000), and MgO's barriers on GaN are 2.3 eV for holes and 0.1 for electrons, against a measured 1.2 and 2.8 (Supardan and colleagues, 2019)."], "percent_of_stacks_with_a_gap": 100.0, "channel_gap_ev": 3.137, "values": {"electron_barrier_ev": 0.667, "hole_barrier_ev": 1.817, "insulator_gap_ev": 5.62, "density_g_cm3": 4.844, "optical_permittivity": 4.187}, "standard_errors_of_sampling": {"electron_barrier_ev": 0.155, "hole_barrier_ev": 0.153, "insulator_gap_ev": 0.105, "density_g_cm3": 0.031, "optical_permittivity": 0.023}, "partly_crystallised_but_counted_with_the_rest": {"stacks": "1 of 10", "cells_of_the_glass": "0 of 6"}, "definitions": "The barrier for holes is the channel's valence edge less the insulator's, and that for electrons is the insulator's conduction edge less the channel's. By our own rule, the glass's valence edge passes over one filled level for every 20 anions, which in oxides usually puts it 0.2 to 0.7 eV under the highest, and with nitrogen can put it further. Its conduction edge passes over up to as many empty levels that are spread over fewer than ten atoms.", "run_times": ["r²SCAN and HSE06 on the channel's crystal in our DFT code (8 atoms): 8 s on 16 vCPUs (Intel Xeon).", "melt, quench and vibrations of the glass with PET-MAD, 6 runs (100 atoms): 1,692 to 2,012 s each on 4 vCPUs (AMD EPYC).", "r²SCAN relaxation of the glass in our DFT code, 6 runs (100 atoms): 200 to 399 s each on 16 vCPUs (AMD EPYC, Intel Xeon).", "levels of the glass in our DFT code, once with HSE06 and twice with dielectric-dependent PBE0, 6 runs (100 atoms): 235 to 506 s each on 16 vCPUs (AMD EPYC, Intel Xeon).", "melt and quench of the insulator on the channel with PET-MAD, 10 runs (275 atoms): 928 to 2,354 s each on 16 vCPUs (AMD EPYC, Intel Xeon).", "r²SCAN relaxation of the stack in our DFT code, 10 runs (371 atoms): 235 to 701 s each on 16 vCPUs (AMD EPYC, Intel Xeon)."]}